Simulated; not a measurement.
{"formula": "NiPd3Cu2", "space_group": "Cmmm", "property": "electric field gradients and quadrupole couplings", "method": {"name": "r²SCAN", "program": "our DFT code", "known_error": "These runs use our DFT code's usual PAW data, as the ground state did."}, "notes": ["The gradients are for atoms at rest. Vzz is the tensor's principal value of largest size. A coupling is the size of eQVzz/h, for the isotope's tabulated quadrupole moment Q (Stone, IAEA, INDC(NDS)-0833, 2021). A site's number counts its element's sites in the structure's order.", "The gradients are those of the magnetic state, whose order, uneven filling of the orbitals or slight distortion can give a site a gradient or an asymmetry that the structure's symmetry forbids. Where it makes a site's atoms differ, the largest is given. An NQR line leaves out the hyperfine field of that order, which would split it.", "The remaining notes are on the crystal's structure and ground state.", "r²SCAN can give a metal moments that are too large, or that the real one lacks, and can choose the wrong order."], "caution": "Some of these results are doubtful; see the notes after them.", "values": {"sites": {"Ni": {"Vzz_1e21_V_per_m2": 2.02, "asymmetry": 0.04, "isotope": "61Ni", "quadrupole_coupling_size_MHz": 7.9, "highest_NQR_line_MHz": 3.95}, "Pd1": {"Vzz_1e21_V_per_m2": 2.04, "asymmetry": 0.72, "isotope": "105Pd", "quadrupole_coupling_size_MHz": 32.5, "highest_NQR_line_MHz": 9.01}, "Pd2": {"Vzz_1e21_V_per_m2": 1.84, "asymmetry": 0.12, "isotope": "105Pd", "quadrupole_coupling_size_MHz": 29.3, "highest_NQR_line_MHz": 8.77}, "Cu1": {"Vzz_1e21_V_per_m2": -1.04, "asymmetry": 0.6, "Vzz_axis": "along c", "isotope": "63Cu", "quadrupole_coupling_size_MHz": 5.51, "highest_NQR_line_MHz": 2.91}, "Cu2": {"Vzz_1e21_V_per_m2": 0.3, "asymmetry": 0.76, "Vzz_axis": "along b", "isotope": "63Cu", "quadrupole_coupling_size_MHz": 1.62, "highest_NQR_line_MHz": 0.883}, "Cu3": {"Vzz_1e21_V_per_m2": -0.53, "asymmetry": 0.5, "Vzz_axis": "along a", "isotope": "63Cu", "quadrupole_coupling_size_MHz": 2.82, "highest_NQR_line_MHz": 1.47}}}, "structure": {"cell": {"a": 4.238, "b": 12.664, "c": 5.911}, "sites": [["Ni", "4i", 0, 0.1662, 0], ["Pd", "4k", 0, 0, 0.2481], ["Pd", "8n", 0, 0.3324, 0.2481], ["Cu", "2b", 0.5, 0, 0], ["Cu", "2c", 0.5, 0, 0.5], ["Cu", "4j", 0, 0.1665, 0.5]], "relaxed_in": "r²SCAN", "starting_structure": "a calculated one from the Alexandria database"}, "ground_state": {"method": "r²SCAN", "program": "our DFT code", "energy_above_hull_meV_per_atom": 16, "magnetic_order": "ferromagnetic"}, "notes_on_the_results": {"notes": ["At Cu1, a coarser mesh of k-points changes the gradient by 5%.", "At Cu2, a coarser mesh of k-points changes the gradient by 17%.", "At Cu3, a coarser mesh of k-points changes the gradient by 9%.", "The gradient at Pd1 and Pd2 is what is left of large parts that cancel. In our repeats of gradients over 0.3 × 10²¹ V/m² that passed our other checks, our DFT code's and VASP's sizes differed by over a quarter at 3 of 36 sites of Pd.", "The gradient at Ni is less sure than the known error says. In our repeats of gradients over 0.3 × 10²¹ V/m² that passed our other checks, our DFT code's and VASP's sizes differed by over a quarter at 17 of 48 sites of Ni, against 4% of the sites of most other elements.", "At Ni, Pd1 and Pd2, a coarser mesh of k-points may change the gradient by up to a quarter, or by 0.04 × 10²¹ V/m² where it is small.", "The remaining notes are on the crystal's structure and ground state.", "The crystal's relaxation moved far from the starting structure."]}, "run_times": {"this_property": ["Our DFT code, r²SCAN single point with electric field gradients (12 atoms, 1,200 k-points, spin-polarised): 3.7 min on 16 vCPUs (Intel Xeon).", "Our DFT code, r²SCAN single point with electric field gradients on a coarser k-mesh as a check (12 atoms, 540 k-points, spin-polarised): 83 s on 16 vCPUs (Intel Xeon).", "Together these used 82 vCPU-minutes."]}}